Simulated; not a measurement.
{"formula": "Zr4TiGa3", "space_group": "Pmm2", "property": "plasma frequency and Fermi velocity", "method": {"name": "r²SCAN", "program": "The DFT code and BoltzTraP2 26.3.1", "known_error": "In our tests on 28 metals, its plasma frequencies missed the measured ones by 13% in the median and were mostly too high, most of all in the magnets Fe and FeSn, at 1.7 and 2.6 times the measured."}, "notes": ["BoltzTraP2 interpolated the bands from 592 irreducible k-points. The sums over the Fermi surface are at 300 K, without spin–orbit coupling. The plasma frequency is Drude's, unscreened. All electrons are taken to have one mean free path λ, which isn't calculated. Correlations that make electrons heavier are left out."], "values": {"plasma_frequency_eV": 2.97, "rms_fermi_velocity_1e5_m_per_s": 2.85, "resistivity_times_mean_free_path_1e-16_ohm_m2": 16.9, "lowest_plasma_frequency_eV": 1.73, "highest_plasma_frequency_eV": 3.66, "resistivity_times_mean_free_path_along_best_axis_1e-16_ohm_m2": 11.6, "resistivity_times_mean_free_path_along_worst_axis_1e-16_ohm_m2": 43.5}, "structure": {"cell": {"a": 3.757, "b": 3.973, "c": 10.513}, "sites": [["Zr", "1a", 0, 0, 0], ["Zr", "1b", 0, 0.5, 0.2942], ["Zr", "1c", 0.5, 0, 0.4924], ["Zr", "1d", 0.5, 0.5, 0.7992], ["Ti", "1a", 0, 0, 0.7188], ["Ga", "1b", 0, 0.5, 0.5635], ["Ga", "1c", 0.5, 0, 0.2244], ["Ga", "1d", 0.5, 0.5, 0.0743]], "relaxed_in": "r²SCAN", "starting_structure": "a calculated one from the Alexandria database"}, "ground_state": {"method": "r²SCAN", "program": "dft", "energy_above_hull_meV_per_atom": 112, "magnetic_order": "none"}, "notes_on_the_results": {"notes": ["The plasma frequency is 3.66 eV along a, 3.19 along b and 1.73 along c, with a root mean square of 2.97. On their own k-mesh, these sums have 0.82 states per eV and atom at the Fermi level.", "The resistivity times λ is 11.6 × 10⁻¹⁶ Ω m² along a, 14.5 along b and 43.5 along c, with a harmonic mean of 16.9."]}, "run_times": {"this_property": ["r²SCAN single point with band energies (8 atoms, 288 k-points, bands at 98 k-points): 27 s on 4 vCPUs (Intel Xeon).", "r²SCAN single point with band energies, 4 runs (8 atoms, 288 k-points): from 13 s (bands at 592 k-points) to 22 s (bands at 320 k-points) on 16 vCPUs, summing to 70 s.", "BoltzTraP2, band interpolation and Boltzmann transport, 3 runs (8 atoms, 7 bands): from 3 s (245 irreducible k-points) to 4 s (592 irreducible k-points) on 4 vCPUs (AMD EPYC), summing to 11 s.", "Together these used 21 vCPU-minutes."]}}